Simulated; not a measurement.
{"property": "formation energy and charge levels of a defect in a 2D semiconductor or insulator", "host": "monolayer WSe₂ (2H)", "formula": "WSe2", "defect": "Si on a site of W", "symbol": "Si_W", "series": ["Atoms on a site of W, in monolayer WSe₂, with what is put in changing", "Monolayers with Si on the site of a cation, with the host changing"], "method": "Plane-wave PAW DFT in our DFT code, on a free-standing monolayer that repeats only in its plane, with no symmetry and no vibrations. r²SCAN+rVV10 made 81 rough relaxations in a cell of 48 sites at one k-point, from different sites, remade bonds, random moves and net spins, and from the lowest neutral shapes among 120 relaxations in the learned potential PET-MAD and in another. r²SCAN+rVV10 relaxed the lowest few at each charge in the main cell of 108 sites at Γ, and HSE06, which has no dispersion here, relaxed the lowest few of those, and each charge's shape at the next. r²SCAN+rVV10 also tried HSE06's lowest. rev-vdW-DF2 relaxed only r²SCAN+rVV10's lowest, or failing that HSE06's. Each of these three functionals has its own lattice, which is held. Forces were brought under 0.025 eV/Å. The charges from −2 to +2 were tried. The screened hybrid is a single point on HSE06's structure. It is r²SCAN with a share of exact exchange that follows the sheet's calculated screening, from 6% at short range to 100% at long range. Spin–orbit coupling is only in the values that name it, which are single points with any moment along the normal. Each listed charge's lowest state in the main cell was tested by our DFT code's search for lower electronic states. A charged cell is corrected to a lone defect by our own form of the dielectric-slab correction (after Komsa and others, Phys. Rev. X 4, 031044), with r²SCAN+rVV10's static polarisabilities and the far atoms' potentials.", "lab_check_and_known_error": "This kind missed its lab check for levels, sites and ionisation energies, and passed it for the type of doping. The levels were measured by tunnelling in Mo and W dichalcogenides on substrates, while these sheets are free, and are themselves uncertain by 0.1 to 0.35 eV. With spin–orbit shifts added, HSE06's one-electron levels missed 21 measured depths by 0.30 eV on average (14% of the gap, against a mark of 10%), mostly by being shallower, and ordered 87% of clearly different pairs rightly. Its charge transition levels missed 12 by 0.29 eV (15%), the screened hybrid's by 0.27 (14%), and both ordered only 55% rightly. HSE06 had the measured type of doping in 24 of 26 cases, and the site, shape or spin in 10 of 14, some of them measured on thicker crystals, and two hosts' ionisation energies missed by 3% on average. Before doubtful measurements were set aside those were 25 of 29, 10 of 15 and, for three hosts, 6%. No formation energy was checked against a measurement. In r²SCAN+rVV10, and mostly in Mo and W dichalcogenides, a cell about twice as large moved formation energies and levels by 0.02 eV on average (under 1% of the mean energy or gap), though a shallow carrier's can move by 0.2. In that functional VASP repeated 49 formation energies to 0.02 eV on average (0.7% of their mean size), and 99 levels to under 0.01 eV (0.3% of the gap). In 59 cases from across this kind, a search with three times the starts found an HSE06 state that was over 0.1 eV lower (4% of a typical gap) at 10 of 195 charges, by up to 0.85 eV, though at none in a Mo or W dichalcogenide.", "definitions": "A defect counts as named while its guests stay near their sites and no other atom leaves its own by most of a bond. Other defects of the same atoms, such as swaps, weren't searched in full. Charge transition levels are thermodynamic, between the lowest shapes and spins found at each charge, and include the weakly screened energy of charging a sheet in vacuum. Of the band gaps, only the screened hybrid's and G₀W₀'s have that energy too, so a level just beyond another method's edge (a negative depth) can be inside a free sheet's gap. The screened hybrid's depths can be a few tenths of an eV too large, as its gap is mostly wider than G₀W₀'s and lacks spin–orbit coupling. A substrate or a dielectric would narrow the gap, and make donors and acceptors shallower. A carrier spreads over the cell if its mean weight on the outer half of the atoms is over 60% of that on all. A charge that is only such a carrier isn't counted, and a method that doesn't hold a charge has no value for its levels. A defect that is positive at mid-gap acts as a donor, and one that is negative as an acceptor, while a neutral one may still be a deep trap. There two charges are given where a level lies within 0.1 eV, and a neutral defect's spread carrier counts as given up. The screening length is 2π times the in-plane polarisability. One-electron levels are Kohn–Sham eigenvalues above that method's valence band, aligned by the far atoms with no charge correction. They're among the ten bands on either side of the last filled one, less those that spread over the cell. Without spin or spin–orbit coupling each holds two electrons. HSE06's solid reservoirs have r²SCAN+rVV10's cells, which are scaled to its own minimum unless they hold layers, chains or molecules. In a limit that is rich in one of the host's elements, the monolayer sets the other's, and no further compound is considered. A method in which the monolayer is unstable against its elements has no such limits. Heights count from the bent sheet, and nearest atoms are in Å from the defect's middle, with z along the normal. Moments are Hirshfeld's. A small v is a vacancy.", "notes": ["Si_W(0) has another spin within 0.05 eV in HSE06, so its spin is undecided.", "Si_W(-2) is counted, in r²SCAN+rVV10 and the runs that start from it, with another shape. There: One Si lies 0.26 Å along the normal and 0.60 Å sideways from a site of W, with 5 Se at 2.38 (×4) and 2.46 Å and 2 W at 2.86 Å. From it, that site's other neighbours are 1 Se at 3.45 Å.", "In r²SCAN+rVV10 the level to the charge +2 lies well inside the valence band, and isn't listed.", "In HSE06 the charge +1 is stable over less than 0.15 eV, which is within the method's error.", "In HSE06 the charge -2 is stable over less than 0.15 eV, which is within the method's error."], "host_values": {"lattice_constants_Å": {"HSE06": [3.287], "r²SCAN+rVV10": [3.299], "rev-vdW-DF2": [3.304]}, "bonds_in_HSE06_Å": {"W–Se": [2.52]}, "band_gap_eV": {"HSE06": 2.08, "screened hybrid": 2.58, "r²SCAN+rVV10": 1.7, "rev-vdW-DF2": 1.6, "r²SCAN+rVV10 with spin–orbit coupling": 1.41, "G₀W₀ from r²SCAN, on HSE06's structure": 2.35}, "valence_band_from_the_vacuum_eV": {"HSE06": -5.47, "screened hybrid": -5.77, "r²SCAN+rVV10": -5.34, "rev-vdW-DF2": -5.31, "r²SCAN+rVV10 with spin–orbit coupling": -5.09}, "static_screening_length_in_r²SCAN+rVV10_Å": 44.1, "formation_energy_eV_per_formula_unit": {"HSE06": -1.94, "r²SCAN+rVV10": -1.62, "rev-vdW-DF2": -1.48}}, "formation_energy_when_neutral_eV": {"from diamond-structure Si and bcc W": {"HSE06": 3.76, "r²SCAN+rVV10": 3.48, "rev-vdW-DF2": 3.46}, "on the two limits": "They are lower bounds, since a guest's own compounds with the host's elements may form first, which can raise them by several eV.", "W-rich, with Si from diamond-structure Si": {"HSE06": 3.76, "r²SCAN+rVV10": 3.48, "rev-vdW-DF2": 3.46}, "Se-rich, with Si from diamond-structure Si": {"HSE06": 1.82, "r²SCAN+rVV10": 1.86, "rev-vdW-DF2": 1.98}}, "charge_with_the_Fermi_level_at_mid_gap": {"HSE06": "0 or -1", "screened hybrid": "0", "r²SCAN+rVV10": "0", "rev-vdW-DF2": "0 or -1"}, "charges_stable_within_the_gap": {"HSE06": [1, 0, -1, -2], "screened hybrid": [1, 0, -1, -2]}, "charge_transition_levels": [{"transition": "(+1/0)", "from_the_vacuum_eV": {"HSE06": -5.42, "screened hybrid": -5.43, "r²SCAN+rVV10": -5.39, "rev-vdW-DF2": -5.35, "r²SCAN+rVV10 with spin–orbit coupling": -5.29}, "above_the_valence_band_eV": {"HSE06": 0.05, "screened hybrid": 0.34, "r²SCAN+rVV10": -0.05, "rev-vdW-DF2": -0.04, "r²SCAN+rVV10 with spin–orbit coupling": -0.2}, "below_the_conduction_band_eV": {"HSE06": 2.02, "screened hybrid": 2.24, "r²SCAN+rVV10": 1.75, "rev-vdW-DF2": 1.63, "r²SCAN+rVV10 with spin–orbit coupling": 1.61}}, {"transition": "(0/-1)", "from_the_vacuum_eV": {"HSE06": -4.35, "screened hybrid": -4.36, "r²SCAN+rVV10": -4.36, "rev-vdW-DF2": -4.45, "r²SCAN+rVV10 with spin–orbit coupling": -4.35}, "above_the_valence_band_eV": {"HSE06": 1.13, "screened hybrid": 1.41, "r²SCAN+rVV10": 0.98, "rev-vdW-DF2": 0.87, "r²SCAN+rVV10 with spin–orbit coupling": 0.74}, "below_the_conduction_band_eV": {"HSE06": 0.95, "screened hybrid": 1.17, "r²SCAN+rVV10": 0.72, "rev-vdW-DF2": 0.73, "r²SCAN+rVV10 with spin–orbit coupling": 0.67}}, {"transition": "(-1/-2)", "caution": "Some of these results are doubtful; see the notes after them.", "from_the_vacuum_eV": {"HSE06": -3.51, "screened hybrid": -3.46, "r²SCAN+rVV10": -3.53, "rev-vdW-DF2": -3.6, "r²SCAN+rVV10 with spin–orbit coupling": -3.5}, "above_the_valence_band_eV": {"HSE06": 1.97, "screened hybrid": 2.31, "r²SCAN+rVV10": 1.81, "rev-vdW-DF2": 1.71, "r²SCAN+rVV10 with spin–orbit coupling": 1.58}, "below_the_conduction_band_eV": {"HSE06": 0.11, "screened hybrid": 0.27, "r²SCAN+rVV10": -0.11, "rev-vdW-DF2": -0.12, "r²SCAN+rVV10 with spin–orbit coupling": -0.17}, "notes_on_the_results": {"caution": ["At the charge -2, r²SCAN+rVV10 has another shape or spin than HSE06, and rev-vdW-DF2 starts from that."]}}], "agreement_of_the_methods": "HSE06, r²SCAN+rVV10 and rev-vdW-DF2 agree on the sign of the formation energy from the elements, and span 0.30 eV, or 8% of the largest. HSE06, screened hybrid, r²SCAN+rVV10 and rev-vdW-DF2 agree on its charge at mid-gap, though a level lies close to there. From the vacuum, the 4 functionals' (+1/0) levels span 0.08 eV, or 4% of HSE06's gap. From the vacuum, the 4 functionals' (0/-1) levels span 0.10 eV, or 5% of HSE06's gap. From the vacuum, the 4 functionals' (-1/-2) levels span 0.14 eV, or 7% of HSE06's gap.", "states": [{"charge": 1, "method": "HSE06", "net_spin_μB": 1, "structure": "One Si lies 0.35 Å along the normal and 0.63 Å sideways from a site of W, with 5 Se at 2.34 (×2), 2.39, 2.43 and 2.52 Å and 2 W at 2.81 and 2.83 Å. From it, that site's other neighbours are 1 Se at 3.55 Å. The sheet bends by 0.2 Å across the cell.", "largest_moments_μB": ["W 0.40", "W 0.31", "Se 0.11"], "Bader_charges_e": ["Si +1.67"], "one_electron_levels_in_the_gap_eV": {"HSE06": ["0.65: up, empty, 63% on W, 35% on Se", "1.85: up, empty, 74% on W, 25% on Se", "2.02: up, empty, 52% on W, 45% on Se", "0.68: down, empty, 58% on W, 40% on Se", "0.92: down, empty, 65% on W, 32% on Se", "1.95: down, empty, 71% on W, 28% on Se"], "r²SCAN+rVV10 with spin–orbit coupling": ["0.18: empty", "0.27: empty", "0.41: empty", "1.23: empty"]}, "charge_correction_eV": 0.71, "nearest_atoms": ["Si 0.00 0.00 -0.39", "Se 2.03 -1.21 -1.27", "Se -0.95 -1.26 1.41", "Se 0.57 1.52 1.42", "Se -1.21 -1.38 -1.86", "Se 0.57 1.75 -1.85", "Se 2.35 -1.40 1.87", "W -2.79 -0.28 -0.14", "W -1.19 2.55 -0.14", "W -1.16 -3.26 -0.07", "W 3.92 -0.43 0.21", "W 2.25 -3.27 0.15", "W 2.20 2.66 -0.05", "Se -2.82 1.60 -1.81", "Se -2.76 1.57 1.57"], "next_states_found": [{"higher_by_eV": {"HSE06": 0.13}, "net_spin_μB": 1, "structure": "One Si lies on a site of W, with 6 Se at 2.48 Å. Its moments are opposed (a broken-symmetry state), so this isn't a true gap between multiplets."}, {"higher_by_eV": {"HSE06": 0.14}, "net_spin_μB": 3, "structure": "One Si lies on a site of W, with 6 Se at 2.48 Å."}]}, {"charge": 0, "method": "HSE06", "net_spin_μB": 2, "structure": "One Si lies 0.30 Å along the normal and 0.62 Å sideways from a site of W, with 5 Se at 2.36 (×2), 2.39 (×2) and 2.51 Å and 2 W at 2.84 Å. From it, that site's other neighbours are 1 Se at 3.48 Å.", "largest_moments_μB": ["W 0.41", "W 0.41", "W 0.31", "W 0.31", "Se 0.12"], "Bader_charges_e": ["Si +1.72"], "one_electron_levels_in_the_gap_eV": {"HSE06": ["0.13: up, filled, 59% on W, 39% on Se", "0.21: up, filled, 67% on W, 32% on Se", "1.85: up, empty, 74% on W, 26% on Se", "2.07: up, empty, 52% on W, 46% on Se", "1.08 (×2): down, empty, 62% on W, 35% on Se"], "r²SCAN+rVV10 with spin–orbit coupling": ["0.13: filled", "0.44: empty", "0.55: empty", "1.28: empty"]}, "nearest_atoms": ["Si 0.00 0.00 -0.33", "Se 2.01 -1.16 -1.27", "Se 0.57 1.51 1.43", "Se -1.02 -1.25 1.44", "Se 0.56 1.73 -1.82", "Se -1.22 -1.35 -1.82", "Se 2.34 -1.35 1.86", "W -1.18 2.57 -0.12", "W -2.82 -0.27 -0.12", "W 2.26 -3.21 0.16", "W 3.91 -0.35 0.16", "W -1.19 -3.25 -0.06", "W 2.22 2.65 -0.06", "Se -2.82 1.62 -1.78", "Se -2.76 1.59 1.58"], "next_states_found": [{"higher_by_eV": {"HSE06": 0.02}, "net_spin_μB": 0, "structure": "One Si lies 0.30 Å along the normal and 0.61 Å sideways from a site of W, with 5 Se at 2.36 (×2), 2.39 (×2) and 2.50 Å and 2 W at 2.84 Å. From it, that site's other neighbours are 1 Se at 3.49 Å. Its moments are opposed (a broken-symmetry state), so this isn't a true gap between multiplets."}, {"higher_by_eV": {"HSE06": 0.24}, "net_spin_μB": 0, "structure": "One Si lies 0.35 Å along the normal and 0.59 Å sideways from a site of W, with 5 Se at 2.34 (×2), 2.37, 2.46 and 2.48 Å and 2 W at 2.84 and 2.86 Å. From it, that site's other neighbours are 1 Se at 3.48 Å. The sheet bends by 0.1 Å across the cell."}]}, {"charge": -1, "method": "HSE06", "net_spin_μB": 1, "structure": "One Si lies 0.28 Å along the normal and 0.59 Å sideways from a site of W, with 5 Se at 2.36 (×3), 2.40 and 2.47 Å and 2 W at 2.86 Å. From it, that site's other neighbours are 1 Se at 3.43 Å.", "largest_moments_μB": ["W 0.45", "W 0.24", "Se 0.08"], "Bader_charges_e": ["Si +1.75"], "one_electron_levels_in_the_gap_eV": {"HSE06": ["0.02: up, filled, 61% on W, 35% on Se", "0.32: up, filled, 55% on W, 43% on Se", "0.50: up, filled, 66% on W, 32% on Se", "2.00: up, empty, 69% on W, 30% on Se", "0.01: down, filled, 68% on Se, 29% on W", "0.05: down, filled, 64% on W, 32% on Se", "0.51: down, filled, 62% on W, 36% on Se", "1.23: down, empty, 60% on W, 37% on Se"], "r²SCAN+rVV10 with spin–orbit coupling": ["0.14: filled", "0.33 (×2): filled", "0.64: empty"]}, "charge_correction_eV": 0.76, "nearest_atoms": ["Si 0.00 0.00 -0.31", "Se 1.95 -1.18 -1.26", "Se -1.00 -1.26 1.42", "Se 0.53 1.54 1.45", "Se 0.52 1.75 -1.81", "Se -1.22 -1.36 -1.81", "Se 2.29 -1.36 1.86", "W -2.84 -0.29 -0.11", "W -1.21 2.59 -0.11", "W 3.86 -0.39 0.17", "W 2.15 -3.25 0.12", "W -1.16 -3.27 -0.06", "W 2.17 2.67 -0.05", "Se -2.84 1.60 -1.77", "Se -2.79 1.58 1.58"], "next_states_found": [{"higher_by_eV": {"HSE06": 0.13}, "net_spin_μB": 1, "structure": "One Si lies on a site of W, with 6 Se at 2.42 (×2) and 2.49 (×4) Å."}]}, {"charge": -2, "method": "HSE06", "net_spin_μB": 0, "structure": "One Si lies on a site of W, with 6 Se at 2.45 Å.", "Bader_charges_e": ["Si +1.80"], "one_electron_levels_in_the_gap_eV": {"HSE06": ["0.37: filled, 67% on W, 28% on Se, 5% on Si", "0.59 (×2): filled, 64% on W, 33% on Se"], "r²SCAN+rVV10 with spin–orbit coupling": ["0.01 (×2): filled", "0.43 (×2): filled", "0.54 (×2): filled"]}, "charge_correction_eV": 2.99, "nearest_atoms": ["Si 0.00 0.00 0.00", "Se 1.64 -0.95 1.56", "Se 0.00 1.89 -1.56", "Se 1.64 -0.95 -1.56", "Se -1.64 -0.95 1.56", "Se 0.00 1.90 1.56", "Se -1.64 -0.95 -1.56", "W 3.39 0.02 0.00", "W -1.71 2.93 0.00", "W 1.68 -2.95 0.00", "W 1.71 2.93 0.00", "W -3.39 0.02 0.00", "W -1.68 -2.95 0.00"], "next_states_found": [{"higher_by_eV": {"HSE06": 0.01}, "net_spin_μB": 0, "structure": "One Si lies 0.25 Å along the normal and 0.57 Å sideways from a site of W, with 5 Se at 2.37 (×4) and 2.43 Å and 2 W at 2.88 Å. From it, that site's other neighbours are 1 Se at 3.39 Å."}]}], "lowest_neutral_shapes_of_the_search": [{"method": "r²SCAN+rVV10, roughly, in the small cell", "above_the_lowest_eV": 0.0, "net_spin_μB": 2, "structure": "One Si lies 0.30 Å along the normal and 0.65 Å sideways from a site of W, with 5 Se at 2.36 (×2), 2.41 (×2) and 2.52 Å and 2 W at 2.81 Å. From it, that site's other neighbours are 1 Se at 3.53 Å."}, {"method": "r²SCAN+rVV10, roughly, in the small cell", "above_the_lowest_eV": 0.2, "net_spin_μB": 2, "structure": "One Si lies 0.05 Å sideways from a site of W, with 6 Se at 2.45 (×4) and 2.55 (×2) Å."}], "run_times": ["r²SCAN+rVV10 single point in our DFT code (48 atoms): 18 s on 4 vCPUs (AMD EPYC).", "r²SCAN+rVV10 rough relaxations of the search, up to eight in turn, in our DFT code, 18 runs (48 atoms): 57 to 1,429 s each on 4 vCPUs (AMD EPYC, Intel Xeon).", "relaxations with a learned potential, and not DFT (48 atoms): 9 s on one shared H100.", "relaxations with the learned potential PET-MAD, and not DFT (48 atoms): 148 s on 16 vCPUs (AMD EPYC).", "r²SCAN+rVV10 single point in our DFT code, 6 runs (108 atoms): 36 to 127 s each on 16 vCPUs (AMD EPYC).", "r²SCAN+rVV10 relaxation in our DFT code, 14 runs (108 atoms): 77 to 274 s each on 16 vCPUs (AMD EPYC, Intel Xeon).", "HSE06 single point in our DFT code (108 atoms): 14 s on one H200.", "HSE06 relaxation in our DFT code, 11 runs (108 atoms): 13 to 22 s each on one H200.", "HSE06 search for a lower electronic state in our DFT code, 4 runs (108 atoms): 44 to 59 s each on one H200.", "r²SCAN+rVV10 search for a lower electronic state in our DFT code, 6 runs (108 atoms): 313 to 1,271 s each on 16 vCPUs (AMD EPYC, Intel Xeon).", "screened hybrid single point in our DFT code (108 atoms): 24 s on one H100.", "screened hybrid single point with a search for a lower electronic state in our DFT code, 4 runs (108 atoms): 48 to 123 s each on one H200.", "rev-vdW-DF2 single point in our DFT code (108 atoms): 27 s on 16 vCPUs (AMD EPYC).", "rev-vdW-DF2 relaxation with a search for a lower electronic state in our DFT code, 4 runs (108 atoms): 108 to 300 s each on 16 vCPUs (AMD EPYC).", "r²SCAN+rVV10 spin–orbit single point in our DFT code (108 atoms): 14 s on one H100.", "r²SCAN+rVV10 spin–orbit single point with a search for a lower electronic state in our DFT code, 4 runs (108 atoms): 20 to 70 s each on one H200.", "HSE06 search for a lower electronic state in our DFT code (108 atoms): 1,398 s on 32 vCPUs (AMD EPYC)."]}